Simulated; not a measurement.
{"material": "amorphous H₃₂N₃₁B₂₂Si₁₅ at 2.492 g/cm³", "nominal_atomic_percent": {"B": 22.0, "H": 32.0, "N": 31.0, "Si": 15.0}, "how_its_cells_were_made": "Learned potentials (NEPs) cooled 6 melts of about 130 atoms (starting temperature 3600 to 3900 K) at 7.8 to 33 K/ps, at the stated density. Of several coolings of each, the amorphous one of lowest energy was annealed by the learned potential PET-MAD. The amorphous ones were 6 from the NEP fitted to PBEsol. VASP, in r²SCAN+rVV10 without spin, then relaxed each glass's atoms at 0 K. Springs hindered gas molecules from forming while it was hot. The density is an input. So fast a quench leaves far more dangling bonds than a real film has, and the composition may really crystallise or unmix.", "cells": 6, "density": {"method": "It's an input.", "g_per_cm3": 2.49}, "pressure": {"method": "The static pressure at that density, in r²SCAN+rVV10 by our DFT code.", "known_error": "It was within 1.5 GPa of VASP's in 19 films. It depends on the quench, and isn't a prediction of a deposited film's stress.", "gpa": 8.3}, "thermal_conductivity": {"method": "Calculated by the harmonic theory of Allen and Feldman, in r²SCAN+rVV10 without spin, by our plane-wave PAW DFT code. That relaxed each cell's atoms again at its volume, to 0.003 eV/Å, and found its force constants by perturbation theory, at 500 eV and the k-point (¼, ¼, ¼). They were interpolated to 4×4×4 wavevectors, with the long-ranged forces of the Born charges. A mode's diffusivity sums its couplings to the others by the heat flux, and we gave that sum's delta function a Gaussian's standard deviation of 2 to 2.2 meV, which is four spacings of the lower half of the modes. The modes have Bose–Einstein statistics, and the structure is frozen at every temperature. Anharmonicity, the long free paths of sound waves, any electrons' heat and a film's interfaces are left out.", "known_error": "It failed its check, and can read far too low. For 17 films of silicon nitride, silicon and carbon at room temperature, it gave a median 0.7 of the measured value, and 0.4 to 1.0 for eight in ten. It told them apart no better than one constant does. Hydrogenated silicon came out at a third of the measured value, and a bulk diamond-like carbon at under a tenth. Three carbon films read 0.8 to 1.5 at room temperature, and 0.4 to 0.9 at 100 K.", "numerical_tests": "In tests on ten networks' cells, more k-points moved the value at 300 K by 1% or less, and the Born charges' forces by up to 3%. Twice the atoms raised silicon's by 11%. VASP's force constants, with our own sum, agreed within about 1% in one cell.", "cautions": ["Some of these results are doubtful; see the notes after them."], "at_300_k_w_per_m_k": 1.12, "its_standard_error_over_the_cells": 0.02, "by_cell_at_300_k_w_per_m_k": {"1": 1.14, "2": 1.15, "3": 1.11, "4": 1.05, "5": 1.16, "6": 1.13}, "thermal_diffusivity_at_300_k_mm2_per_s": 0.509, "by_temperature_w_per_m_k": {"100 K": 0.399, "150 K": 0.638, "200 K": 0.835, "250 K": 0.994, "300 K": 1.12, "400 K": 1.31, "500 K": 1.43, "600 K": 1.51}, "notes_on_the_results": {"cautions": ["In cells 1, 2, 3, 4 and 6, halving or doubling the Gaussian changes the value at 100 K by 13 to 19%."]}}, "minimum_thermal_conductivity": {"method": "Cahill and Pohl's formula, for comparison, with the speeds of sound from Voigt's averages of VASP's r²SCAN+rVV10 elastic constants. For those a learned potential proposed how the ions follow a strain.", "known_error": "For 17 films, the value at 300 K was a median 0.75 of the measured one, and 0.55 to 1.5 for eight in ten. It told them apart no better than one constant does.", "longitudinal_and_transverse_speeds_km_per_s": [10.1, 5.75], "at_300_k_w_per_m_k": 1.9, "at_high_temperature_w_per_m_k": 3.1}, "thermodynamics": {"method": "Our harmonic sums over the same r²SCAN+rVV10 modes of our DFT code, at constant volume.", "known_error": "They weren't checked against measurements. They leave out anharmonicity, expansion, the glass transition and the configurational entropy.", "heat_capacity_j_per_g_k": {"100 K": 0.187, "150 K": 0.362, "200 K": 0.543, "250 K": 0.721, "300 K": 0.886, "400 K": 1.16, "500 K": 1.37, "600 K": 1.53}, "vibrational_entropy_at_300_k_j_per_k_and_mole_of_atoms": 6.86, "zero_point_energy_mev_per_atom": 172.0}, "vibrations": {"method": "Our sums over the same harmonic r²SCAN+rVV10 modes and Allen–Feldman diffusivities of our DFT code, with the cells pooled. A participation ratio is 1 where all atoms share a mode's energy equally.", "known_error": "They weren't checked against measurements. In four cells of various glasses, VASP's wavenumbers agreed within about 5 cm⁻¹ (root mean square). So small a cell describes the lowest band poorly, and overstates a localised mode's participation ratio.", "columns": ["per cent of the modes", "their mean diffusivity in mm²/s", "per cent of the conductivity at 300 K", "their mean participation ratio at Γ", "per cent of the infrared intensity at Γ, by the Born charges of every cell"], "by_wavenumber_per_cm": {"0 to 200": [5.3, 1.098, 27.5, 0.22, 0.5], "200 to 400": [15.0, 0.615, 38.2, 0.32, 3.2], "400 to 600": [14.2, 0.413, 18.6, 0.34, 6.9], "600 to 800": [14.8, 0.297, 9.2, 0.3, 14.0], "800 to 1000": [16.6, 0.207, 4.4, 0.26, 23.4], "1000 to 1200": [14.3, 0.152, 1.6, 0.19, 19.6], "1200 to 1400": [7.1, 0.122, 0.4, 0.1, 13.1], "1400 to 1600": [1.8, 0.07, 0.0, 0.04, 4.4], "1600 to 1800": [0.5, 0.011, 0.0, 0.01, 1.2], "1800 to 2000": [0.4, 0.007, 0.0, 0.01, 1.0], "2000 to 2200": [1.1, 0.012, 0.0, 0.01, 3.4], "2200 to 2400": [2.9, 0.004, 0.0, 0.01, 3.2], "2400 to 2600": [2.9, 0.004, 0.0, 0.01, 3.0], "2600 to 2800": [1.7, 0.001, 0.0, 0.01, 1.5], "2800 to 3000": [0.2, 0.001, 0.0, 0.01, 0.2], "3200 to 3400": [0.6, 0.0, 0.0, 0.01, 0.6], "3400 to 3600": [0.6, 0.0, 0.0, 0.01, 0.6]}}, "dielectric_response": {"method": "Perturbation theory in r²SCAN+rVV10 by our DFT code, on a shifted 2×2×2 mesh, with the ions' part from the harmonic modes at Γ. One soft mode can dominate that part in a cell, so these are medians over every cell.", "known_error": "These weren't checked against measurements, and defect levels in a quenched cell's gap can inflate them. In 16 cells the electronic constant was a median 7% above that of a method in VASP, and the static one 11%.", "electronic_dielectric_constant": 4.62, "static_dielectric_constant": 8.8, "mean_born_charges_e": {"B": 1.77, "H": -0.36, "N": -2.3, "Si": 2.9}}, "run_times": ["r²SCAN+rVV10 relaxation, perturbation theory with a field and Allen–Feldman sums in our DFT code, 6 runs (127 to 132 atoms): 414 to 767 s each on 16 vCPUs (AMD EPYC)."]}